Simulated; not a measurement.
{"material": "Fm-3m TaC(100) on Pnma NiSi(111)", "family": "joints between two conductors", "design": {"substrate": "NiSi", "film": "TaC", "fit": 1}, "method": "One abrupt interface between two stoichiometric slabs in vacuum, at 0 K, with the film strained to the substrate. Indices are on the axes of each space group's standard setting. Each crystal was relaxed beforehand in r²SCAN+rVV10 in VASP. The learned potential PET-MAD ranked its faces and endings, and with D3 chose the arrangement, and but for magnetic metals and some other magnets set the film's thinning and inner displacements and each slab's far face, which DFT holds as they are. r²SCAN+rVV10 in our DFT code (PAW, 480 eV, dipole correction) relaxed up to 6 Å on each side of the interface, and the same atoms of each slab alone, for up to three pairs of endings. The values are those of the pair with the highest work of separation less the cost of its two cuts, which is the potential's less what the bare slabs gain in DFT.", "check_against_measurements": {"summary": "The works were compared with published values for 30 pairs. The 6 pairs of solid elements, whose values rest on estimated surface energies, were 0.27 J/m² off (root mean square), but the 24 of a metal on a carbide, nitride or boride, mostly measured as liquid drops and then raised by 28% (the median by which the solid metals' calculated surface energies exceed their liquids' measured surface tensions), were 1.3 J/m² too high on average, and their differences hardly beat predicting none (1.15 against 1.26 J/m²). The work functions of 41 faces, nearly all of elements, were 0.31 eV off, and 0.11 eV too low on average. Works between other compounds, and the distance, are unchecked. About a fifth of the library was added after this comparison: most of its magnets, ordered alloys and semimetals, every crystal of over 24 atoms, and those with Pr, Nd or a noble gas.", "properties": {"work of separation": {"bar": "missed, with an error in a change of 1.18 J/m², against a bar of 0.45 and 1.44 for predicting no change", "least_change_taken_as_resolved": "1.45 J/m²"}, "contact potential": {"bar": "missed, with an error in a change of 0.41 eV, against a bar of 0.30 and 0.82 for predicting no change", "least_change_taken_as_resolved": "0.45 eV"}}}, "warnings": ["Nothing tests whether the two crystals would react, or whether this interface could be grown. Other faces, endings or oxygen contents can give very different values."], "caution": "Some of these results are doubtful; see the notes after them.", "substrate": {"formula": "NiSi", "space_group": "Pnma", "lattice_lengths_A": [5.109, 3.329, 5.567], "face": "(111)", "cells_in_the_ending": 1, "outer_planes_before_relaxing": "Ni₂, NiSi at 1.1 Å, NiSi₂ at 1.4 Å, Si at 1.8 Å", "bare_work_function_eV": 4.77}, "film": {"formula": "TaC", "space_group": "Fm-3m", "lattice_lengths_A": [4.455, 4.455, 4.455], "face": "(100)", "cells_in_the_ending": 1, "outer_planes_before_relaxing": "TaC, TaC at 2.2 Å", "note": "The lattice lengths are the unstrained crystal's, and the bare levels the strained film's.", "bare_work_function_eV": 3.64}, "fit": "8 cells of TaC(100) on 2 of NiSi(111), with [01-1] along [1-10], in 75.9 Å² and 176 atoms; the film is strained by +0.4% and −4.7% in the plane and +0.7% along its normal", "values": {"work_of_separation_J_per_m2": 2.49, "shortest_distance_across_A": 1.89, "contact_potential_eV": -1.13}, "standard_errors": {}, "definitions": {"work_of_separation_J_per_m2": "The energy to part the interface into two relaxed slabs, with the film still strained.", "shortest_distance_across_A": "The shortest distance between an atom of the substrate and one of the film.", "contact_potential_eV": "The film's work function less the substrate's, on the bare faces that join."}, "search": ["the learned potential PET-MAD, with D3's dispersion, relaxed 30 placings of 3 pairs of endings, and has a work of separation of 2.80 J/m² for this one", "NiSi ends, before relaxing and in one cell of its face, in Ni₂, NiSi at 1.1 Å, NiSi₂ at 1.4 Å, Si at 1.8 Å", "TaC ends, before relaxing and in one cell of its face, in TaC, TaC at 2.2 Å"], "other_endings": ["in the same DFT with NiSi ending in Ni, NiSi at 0.8 Å, NiSi₂ at 1.2 Å, Si at 1.5 Å, which ranks 0.35 J/m² behind: contact potential −1.14 eV and work of separation 2.03 J/m² (its joined cell's furthest atom, of Ni, moved 0.92 Å)", "in the same DFT with NiSi ending in NiSi, NiSi₂ at 0.4 Å, Si at 0.8 Å, Ni₂ at 1.6 Å, which ranks 0.71 J/m² behind: contact potential −1.19 eV and work of separation 1.78 J/m² (its joined cell's furthest atom, of Si, moved 0.64 Å)"], "bonding": "shortest distance across 1.89 Å (C–Ni, the film's atom first); contacts within 1.17 times their covalent radii and 0.7 Å of both atoms' shortest: C–Ni 6.6 per nm² at 1.89–2.00 Å, Ta–Si 9.2 per nm² at 2.76–3.22 Å, Ta–Ni 2.6 per nm² at 3.07–3.20 Å", "structure": {"cell_A": [[6.098, 0.0, 0.0], [2.464, 12.453, 0.0], [0.0, 0.0, 38.4]], "symbols": "Si Ni Si Si Ni Si Ni Ni Si Ni Si Si Ni Si Ni Ni Si Ni Si Si Ni Si Ni Ni Si Ni Si Si Ni Si Ni Ni Si Ni Si Si Ni Si Ni Ni Si Ni Si Si Ni Si Ni Ni Si Ni Si Si Ni Si Ni Ni Si Ni Si Si Ni Si Ni Ni Si Ni Si Si Ni Si Ni Ni Si Ni Si Si Ni Si Ni Ni Ta C Ta C Ta C Ta C Ta C Ta C Ta C Ta C Ta C Ta C Ta C Ta C Ta C Ta C Ta C Ta C Ta C Ta C Ta C Ta C Ta C Ta C Ta C Ta C Ta C Ta C Ta C Ta C Ta C Ta C Ta C Ta C Ta C Ta C Ta C Ta C Ta C Ta C Ta C Ta C Ta C Ta C Ta C Ta C Ta C Ta C Ta C Ta C", "substrate_atoms": 80, "positions_from_the_learned_potential_A": [[3.08, 2.71, 7.06], [4.71, 1.14, 7.26], [1.3, 5.72, 7.23], [0.78, 0.24, 7.25], [3.52, 4.87, 7.51], [5.37, 3.43, 7.64], [1.43, 3.71, 8.37], [2.39, 1.23, 8.69], [4.65, 1.58, 9.44], [0.24, 0.02, 9.61], [3.12, 4.47, 9.75], [6.78, 5.46, 9.79], [5.38, 3.72, 10.0], [0.98, 2.19, 10.15], [3.22, 2.49, 10.92], [4.19, 0.01, 11.16], [0.33, 0.31, 11.89], [6.32, 5.01, 12.1], [4.92, 3.25, 12.24], [2.48, 4.25, 12.3], [1.07, 2.49, 12.44], [2.78, 0.96, 12.65], [5.02, 1.25, 13.37], [4.11, 5.03, 13.69], [6.38, 5.37, 14.35], [1.93, 3.83, 14.6], [0.61, 1.97, 14.75], [4.14, 3.01, 14.66], [2.87, 1.19, 14.87], [2.69, 5.96, 15.32], [3.39, 12.41, 15.96], [5.86, 3.8, 15.96], [1.54, 4.33, 17.1], [4.46, 1.99, 16.69], [2.78, 0.72, 17.13], [0.47, 1.82, 17.39], [2.74, 6.14, 17.8], [4.08, 4.15, 17.34], [5.78, 5.43, 18.12], [2.48, 2.65, 18.23], [7.36, 8.93, 7.06], [2.9, 7.37, 7.26], [5.58, 11.94, 7.23], [5.06, 6.46, 7.25], [7.8, 11.09, 7.51], [3.55, 9.66, 7.64], [5.71, 9.94, 8.37], [6.67, 7.45, 8.69], [2.83, 7.8, 9.44], [4.52, 6.25, 9.61], [7.41, 10.7, 9.75], [4.96, 11.68, 9.79], [3.56, 9.94, 10.0], [5.26, 8.42, 10.15], [7.5, 8.72, 10.92], [2.37, 6.23, 11.16], [4.62, 6.54, 11.89], [4.51, 11.24, 12.1], [3.1, 9.47, 12.24], [6.76, 10.48, 12.3], [5.35, 8.71, 12.44], [7.06, 7.18, 12.65], [3.22, 7.49, 13.39], [2.4, 11.25, 13.65], [4.71, 11.47, 14.35], [6.5, 10.02, 14.66], [4.99, 8.18, 14.71], [2.59, 9.26, 14.81], [7.18, 7.5, 14.87], [7.19, 12.25, 15.27], [4.89, 6.19, 15.89], [4.45, 9.92, 16.06], [6.75, 10.19, 16.93], [2.1, 8.71, 18.22], [6.81, 7.21, 17.1], [4.03, 7.92, 17.16], [7.59, 12.3, 17.71], [3.06, 10.67, 17.58], [5.19, 11.31, 18.2], [5.66, 8.81, 18.31], [2.61, 2.55, 31.09], [4.21, 1.0, 31.34], [1.16, 1.0, 28.93], [2.61, 2.55, 29.02], [2.61, 2.55, 26.75], [1.01, 4.11, 26.75], [1.15, 1.0, 24.48], [2.61, 2.56, 24.54], [2.63, 2.54, 22.32], [1.15, 1.0, 22.2], [1.11, 1.01, 20.05], [2.61, 2.57, 20.12], [5.66, 2.55, 31.09], [1.16, 1.0, 31.34], [4.21, 1.0, 28.93], [5.66, 2.55, 29.02], [5.66, 2.55, 26.75], [4.06, 4.11, 26.75], [4.21, 1.0, 24.48], [5.66, 2.55, 24.53], [5.65, 2.55, 22.3], [4.2, 1.0, 22.17], [4.19, 1.03, 19.96], [5.65, 2.58, 20.0], [5.52, 5.67, 31.09], [1.01, 4.11, 31.34], [4.06, 4.11, 28.93], [5.51, 5.67, 29.02], [5.51, 5.66, 26.75], [3.92, 7.22, 26.75], [4.07, 4.1, 24.5], [5.51, 5.67, 24.53], [5.51, 5.68, 22.32], [4.06, 4.12, 22.24], [4.08, 4.12, 20.07], [5.53, 5.67, 20.03], [2.47, 5.67, 31.09], [4.06, 4.11, 31.34], [1.01, 4.11, 28.93], [2.46, 5.67, 29.02], [2.47, 5.66, 26.75], [6.97, 7.22, 26.75], [1.01, 4.11, 24.49], [2.47, 5.66, 24.52], [2.48, 5.67, 22.31], [1.02, 4.11, 22.25], [1.03, 4.11, 20.12], [2.5, 5.68, 19.91], [5.37, 8.78, 31.09], [6.97, 7.22, 31.34], [3.92, 7.22, 28.93], [5.37, 8.78, 29.02], [5.37, 8.78, 26.75], [3.77, 10.33, 26.75], [3.91, 7.22, 24.5], [5.37, 8.78, 24.55], [5.37, 8.77, 22.34], [3.92, 7.23, 22.21], [3.93, 7.25, 20.02], [5.38, 8.79, 20.17], [2.32, 8.78, 31.09], [3.92, 7.22, 31.34], [6.96, 7.22, 28.93], [2.32, 8.78, 29.02], [2.32, 8.78, 26.75], [6.82, 10.33, 26.75], [6.97, 7.22, 24.51], [2.31, 8.78, 24.55], [2.32, 8.77, 22.36], [6.97, 7.22, 22.24], [7.0, 7.17, 20.07], [2.31, 8.77, 20.14], [5.22, 11.89, 31.09], [6.82, 10.34, 31.34], [3.77, 10.33, 28.93], [5.22, 11.89, 29.02], [5.22, 11.89, 26.75], [1.16, 0.99, 26.75], [3.77, 10.34, 24.52], [5.22, 11.9, 24.53], [5.21, 11.91, 22.32], [3.76, 10.35, 22.3], [3.73, 10.33, 20.16], [5.19, 11.89, 20.06], [8.27, 11.89, 31.09], [3.77, 10.34, 31.34], [6.82, 10.33, 28.93], [8.27, 11.89, 29.02], [8.27, 11.89, 26.75], [4.21, 0.99, 26.75], [6.81, 10.34, 24.5], [8.27, 11.9, 24.51], [8.25, 11.92, 22.3], [6.81, 10.34, 22.26], [6.84, 10.38, 20.12], [8.25, 11.92, 19.83]], "relaxed_positions_A": [[3.08, 2.71, 7.06], [4.71, 1.14, 7.26], [1.3, 5.72, 7.23], [0.78, 0.24, 7.25], [3.52, 4.87, 7.51], [5.37, 3.43, 7.64], [1.43, 3.71, 8.37], [2.39, 1.23, 8.69], [4.65, 1.58, 9.44], [0.24, 0.02, 9.61], [3.12, 4.47, 9.75], [6.78, 5.46, 9.79], [5.38, 3.72, 10.0], [0.98, 2.19, 10.15], [3.22, 2.49, 10.92], [4.19, 0.01, 11.16], [0.33, 0.31, 11.89], [6.32, 5.01, 12.1], [4.92, 3.25, 12.24], [2.48, 4.25, 12.3], [1.07, 2.49, 12.44], [2.78, 0.96, 12.65], [5.04, 1.26, 13.38], [4.17, 5.01, 13.65], [6.4, 5.34, 14.41], [1.98, 3.8, 14.5], [0.61, 2.03, 14.77], [4.18, 3.0, 14.74], [2.86, 1.23, 14.91], [2.72, 5.93, 15.1], [3.3, 12.47, 15.97], [5.85, 3.83, 16.07], [1.18, 4.66, 17.57], [4.14, 2.3, 16.91], [2.58, 0.84, 17.23], [0.22, 1.86, 17.35], [2.7, 6.36, 17.26], [3.74, 4.36, 17.41], [5.31, 5.67, 18.34], [2.13, 2.77, 18.42], [7.36, 8.93, 7.06], [2.9, 7.37, 7.26], [5.58, 11.94, 7.23], [5.06, 6.46, 7.25], [7.8, 11.09, 7.51], [3.55, 9.66, 7.64], [5.71, 9.94, 8.37], [6.67, 7.45, 8.69], [2.83, 7.8, 9.44], [4.52, 6.25, 9.61], [7.41, 10.7, 9.75], [4.96, 11.68, 9.79], [3.56, 9.94, 10.0], [5.26, 8.42, 10.15], [7.5, 8.72, 10.92], [2.37, 6.23, 11.16], [4.62, 6.54, 11.89], [4.51, 11.24, 12.1], [3.1, 9.47, 12.24], [6.76, 10.48, 12.3], [5.35, 8.71, 12.44], [7.06, 7.18, 12.65], [3.22, 7.5, 13.38], [2.37, 11.26, 13.65], [4.67, 11.53, 14.36], [6.43, 10.03, 14.67], [4.96, 8.25, 14.74], [2.53, 9.28, 14.81], [7.16, 7.49, 14.93], [7.12, 12.24, 15.2], [4.92, 6.28, 15.9], [4.34, 10.03, 16.08], [6.59, 10.25, 17.02], [1.97, 8.75, 18.36], [6.68, 7.22, 17.24], [3.95, 8.11, 17.17], [7.31, 12.43, 17.46], [2.87, 10.74, 17.59], [5.01, 11.37, 18.29], [5.55, 8.83, 18.45], [2.31, 2.61, 31.3], [3.9, 1.06, 31.55], [0.85, 1.05, 29.15], [2.3, 2.61, 29.23], [2.31, 2.61, 26.97], [0.71, 4.16, 26.97], [0.85, 1.06, 24.67], [2.31, 2.61, 24.74], [2.31, 2.6, 22.48], [0.85, 1.05, 22.42], [0.82, 1.07, 20.28], [2.3, 2.61, 20.3], [5.36, 2.61, 31.3], [0.86, 1.06, 31.55], [3.9, 1.05, 29.15], [5.35, 2.61, 29.23], [5.36, 2.61, 26.97], [3.76, 4.16, 26.97], [3.91, 1.05, 24.69], [5.35, 2.61, 24.75], [5.34, 2.6, 22.51], [3.9, 1.05, 22.39], [3.9, 1.06, 20.16], [5.34, 2.62, 20.23], [5.21, 5.73, 31.3], [0.71, 4.17, 31.55], [3.76, 4.17, 29.15], [5.21, 5.72, 29.23], [5.21, 5.72, 26.97], [3.61, 7.28, 26.97], [3.76, 4.16, 24.7], [5.21, 5.72, 24.74], [5.21, 5.71, 22.52], [3.76, 4.16, 22.44], [3.76, 4.17, 20.26], [5.2, 5.73, 20.25], [2.16, 5.73, 31.3], [3.76, 4.17, 31.55], [0.71, 4.17, 29.15], [2.16, 5.72, 29.23], [2.16, 5.72, 26.97], [6.66, 7.28, 26.97], [0.71, 4.16, 24.7], [2.16, 5.72, 24.76], [2.17, 5.72, 22.52], [0.71, 4.16, 22.47], [0.71, 4.17, 20.32], [2.16, 5.72, 20.28], [5.06, 8.84, 31.3], [6.66, 7.28, 31.55], [3.61, 7.28, 29.15], [5.06, 8.84, 29.23], [5.06, 8.83, 26.97], [3.47, 10.39, 26.97], [3.61, 7.28, 24.71], [5.06, 8.84, 24.74], [5.06, 8.83, 22.47], [3.61, 7.28, 22.43], [3.6, 7.28, 20.19], [5.06, 8.83, 20.29], [2.01, 8.84, 31.3], [3.61, 7.28, 31.55], [6.66, 7.28, 29.15], [2.01, 8.84, 29.23], [2.01, 8.83, 26.97], [6.51, 10.39, 26.97], [6.66, 7.28, 24.7], [2.01, 8.83, 24.74], [2.02, 8.83, 22.49], [6.66, 7.27, 22.46], [6.68, 7.24, 20.3], [2.02, 8.83, 20.28], [4.92, 11.95, 31.3], [6.51, 10.39, 31.55], [3.46, 10.39, 29.15], [4.91, 11.95, 29.23], [4.92, 11.95, 26.97], [0.86, 1.05, 26.97], [3.46, 10.4, 24.7], [4.91, 11.95, 24.73], [4.92, 11.95, 22.48], [3.46, 10.4, 22.46], [3.44, 10.4, 20.26], [4.9, 11.95, 20.2], [7.97, 11.95, 31.3], [3.47, 10.39, 31.55], [6.51, 10.39, 29.15], [7.96, 11.95, 29.23], [7.97, 11.95, 26.97], [3.9, 1.05, 26.97], [6.51, 10.39, 24.69], [7.96, 11.95, 24.75], [7.97, 11.95, 22.53], [6.51, 10.39, 22.46], [6.54, 10.42, 20.33], [7.96, 11.96, 20.18]], "largest_force_eV_per_A": 0.051}, "notes_on_the_results": {"warnings": ["The joined cell has rearranged, moving an atom of Ni in NiSi by 1.7 Å, and another search could end elsewhere.", "Alone, the slab of NiSi has rearranged, moving an atom of Ni by 2.4 Å. Its bare levels are that slab's, and the work is measured against it."]}, "run_times": ["structure search with the learned potential PET-MAD and D3 (176 atoms): 436 s on 16 vCPUs (AMD EPYC).", "r²SCAN+rVV10 relaxation of a slab in our DFT code, 7 runs (80 to 176 atoms): 149 to 1,981 s each on 16 vCPUs (AMD EPYC, Intel Xeon).", "r²SCAN+rVV10 single point of a slab in our DFT code, 3 runs (176 atoms): 213 to 290 s each on 60 vCPUs (AMD EPYC).", "r²SCAN+rVV10 single point of a slab in our DFT code, 4 runs (80 to 96 atoms): 101 to 382 s each on 16 vCPUs (AMD EPYC, Intel Xeon)."]}